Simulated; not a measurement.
{"molecule": "SiMe2(OSiMe3)2", "what": "The cross section and rate for the ionisation of octamethyltrisiloxane by electrons, with its polarisability, in the gas", "formula": "C8H24O2Si3", "smiles": "C[Si](C)(C)O[Si](C)(C)O[Si](C)(C)C", "about": "Each species is calculated as one molecule in vacuum, in its lowest form found. Molecules are chosen to fill series, and some have never been made.", "series": ["The ions of siloxanes, in the gas"], "method": {"structure": "The lowest form found of the neutral, a singlet, from starts that the learned potential OrbMol-v2 proposed. It was relaxed in ωB97X-D3(BJ), in PySCF.", "cross_section": "The binary-encounter-Bethe (BEB) model of Kim and Rudd (Phys. Rev. A 50, 3954), a formula with no fitted constant, on the binding and kinetic energies of Hartree–Fock orbitals from PySCF 2.15.1. Those are in def2-TZVP. The level with the largest share (92%) of the orbital that ωB97X-D3(BJ)'s ion lacks is moved to ωB97M-V's vertical ionisation energy, as is any that lies above that, and the others keep Hartree–Fock's energies, which are often too deep. The rates depend strongly on those levels, so they're rougher than the peak. It's the total over all the ions that a collision gives, but leaves out excitation followed by autoionisation. Orbitals of like energies are listed together. Atoms beyond Ne have that basis uncontracted, and SBKJC core potentials, after Huo and Kim (Chem. Phys. Lett. 319, 576). Ionisation from those cores is left out.", "on_G₀W₀'s_levels": "The same sum, on ωB97X-D3(BJ)'s orbitals in that basis, with their binding energies from PySCF's G₀W₀ (density-fitted, by analytic continuation), and with no level moved. Each estimates a band of the photoelectron spectrum, without spin–orbit coupling, though beyond about 20 eV a real band often breaks up into satellites. Levels that DFT puts deeper than 40 eV only keep DFT's energies, and are marked so. A level's make-up is Löwdin's, in the free atoms' orbitals.", "dipole_and_polarisability": "ωB97M-V without its VV10 term, in PySCF, with all electrons in x2c-TZVPPall and diffuse functions. The polarisability is the electronic part alone, from the dipole in small static fields."}, "checks_against_measurements": ["On 13 measured peak cross sections of main-group molecules (etchants, CO2 and halides of Si, Ga, Ge and Sn), BEB on Hartree–Fock's levels is off by a mean of 1.54 Å² (20.6%), and it misses the limits that were set beforehand (20% in values, 50% in their differences, and 85% of those with the right sign). Its mean signed error is -9.8%, and its largest is 3.71 Å². Its differences between related molecules are 38% off, and 10 of the 11 that are clearly not zero have the right sign. On those 13, BEB on G₀W₀'s levels is off by 22.7%, and misses the limits too. On 7 more (alcohols, oxides of nitrogen and C2H2), which are too few to judge, the two are off by 12.5% and 20.6%, or 16.1% and 19.5% with a rough value for SiMe4.", "The rates, and the cross sections away from the peak, aren't checked.", "On 240 measured photoelectron bands up to 20 eV, of 50 small closed-shell molecules with no metal (matched in order), G₀W₀ is off by a mean of 0.24 eV (1.6%) and at most 1.0 eV, which passes the limit of 3% that was set beforehand. On 58 measured first bands of closed shells, many with heavy atoms, G₀W₀ is off by a mean of 0.15 eV (1.3%) and at most 0.5 eV, which passes the limit of 3% that was set beforehand. Radicals' aren't checked.", "On 16 measured polarisabilities (of hydrides, halides, three metallocenes and OsO4), ωB97M-V is off by a mean of 0.31 Å³ (3.6%), which passes the limit of 6% that was set beforehand, as do its trends. Its mean signed error is -2.2%, and its largest is 0.93 Å³. Its differences between related molecules are 11% off, and 23 of the 23 that are clearly not zero have the right sign."], "vertical_ionisation_energy_eV": {"ωB97M-V": 9.82, "PBE0-D3(BJ)": 9.17, "r²SCAN-D4": 8.74, "B2GP-PLYP-D3(BJ)": 9.73}, "Hartree–Fock_orbitals_[binding_eV,kinetic_eV,electrons]": [[11.1, 37.6, 2, "moved to the ionisation energy"], [11.4, 35.2, 4], [11.7, 30.4, 4], [13.2, 37.5, 2], [13.6, 47.9, 2], [13.9, 42.4, 2], [14.2, 33.1, 4], [14.4, 27.7, 10], [14.8, 27.1, 6], [15.0, 25.8, 6], [15.4, 27.4, 4], [15.7, 24.5, 4], [16.2, 33.5, 6], [19.0, 41.9, 2], [20.1, 39.7, 2], [25.0, 33.0, 10], [26.1, 29.9, 6], [35.8, 70.3, 4], [304.6, 435.9, 16], [558.6, 794.3, 4]], "BEB_cross_section_Å²": {"10 eV": 0.0212, "12 eV": 0.456, "15 eV": 2.48, "20 eV": 10.3, "30 eV": 21.7, "50 eV": 31.4, "70 eV": 33.6, "100 eV": 32.9, "200 eV": 26.1, "500 eV": 15.3, "1000 eV": 9.26}, "its_peak": {"eV": 76, "Å²": 33.7}, "BEB_rate_coefficient_for_Maxwellian_electrons_m³_per_s": {"kT = 2 eV": {"value": 4.3e-16, "with_the_methods'_highest_and_lowest_ionisation_energies": [4.3e-16, 5.5e-16]}, "kT = 3 eV": {"value": 4.4e-15, "with_the_methods'_highest_and_lowest_ionisation_energies": [4.4e-15, 5e-15]}, "kT = 5 eV": {"value": 3.5e-14, "with_the_methods'_highest_and_lowest_ionisation_energies": [3.5e-14, 3.7e-14]}, "kT = 10 eV": {"value": 2.1e-13, "with_the_methods'_highest_and_lowest_ionisation_energies": [2.1e-13, 2.2e-13]}}, "on_G₀W₀'s_levels": {"G₀W₀_levels_[binding_eV,kinetic_eV,electrons,make-up]": [[10.3, 41.8, 4, "54% C 2p, 28% O 2p"], [10.5, 38.6, 2, "57% C 2p, 22% O 2p"], [10.7, 33.7, 2, "64% C 2p"], [11.0, 30.0, 2, "69% C 2p"], [12.0, 40.1, 2, "43% C 2p, 33% O 2p"], [12.0, 46.8, 2, "55% O 2p, 24% C 2p"], [12.4, 45.8, 2, "53% O 2p, 26% C 2p"], [13.1, 36.4, 4, "39% C 2p, 29% O 2p"], [13.4, 31.6, 4, "52% C 2p, 32% H 1s"], [13.6, 27.1, 4, "58% C 2p, 38% H 1s"], [13.8, 27.2, 8, "58% C 2p, 35% H 1s"], [14.2, 26.1, 6, "58% C 2p, 34% H 1s"], [14.5, 25.6, 8, "55% C 2p, 28% H 1s"], [14.7, 30.3, 4, "40% C 2p, 25% O 2p"], [15.0, 25.7, 2, "53% C 2p"], [17.0, 40.0, 2, "53% O 2p"], [18.1, 38.5, 2, "54% O 2p"], [22.0, 33.8, 10, "51% C 2s, 37% H 1s"], [22.8, 31.2, 4, "49% C 2s, 33% H 1s"], [23.0, 28.8, 2, "47% C 2s, 31% H 1s"], [29.7, 73.2, 2, "76% O 2s"], [30.4, 67.3, 2, "71% O 2s"], [278.8, 435.5, 16, "99% C 1s", "DFT's"], [522.2, 793.8, 4, "100% O 1s", "DFT's"]], "BEB_cross_section_Å²": {"12 eV": 0.795, "15 eV": 4.24, "20 eV": 13.4, "30 eV": 26.3, "50 eV": 36.4, "70 eV": 38.4, "100 eV": 37.1, "200 eV": 29.1, "500 eV": 16.9, "1000 eV": 10.2}, "its_peak": {"eV": 72, "Å²": 38.4}, "BEB_rate_coefficient_for_Maxwellian_electrons_m³_per_s": {"kT = 2 eV": 6.4e-16, "kT = 3 eV": 6.2e-15, "kT = 5 eV": 4.6e-14, "kT = 10 eV": 2.6e-13}, "agreement": "Its first level, at 10.18 eV, is 4% above ωB97M-V's vertical ionisation energy. Its peak is 14% above that on Hartree–Fock's levels, and its rate at kT = 3 eV is 41% above theirs."}, "in_ωB97M-V": {"dipole_moment_D": 0.19, "mean_polarisability_Å³": 25.9}, "atoms_in_ωB97X-D3(BJ)_Å": "C 0.000 0.000 0.000; Si -0.017 -1.859 -0.138; C 1.597 -2.573 0.476; C -0.307 -2.387 -1.907; O -1.241 -2.416 0.818; Si -2.184 -3.755 0.872; C -3.263 -3.607 2.380; C -1.126 -5.284 0.904; O -3.107 -3.832 -0.478; Si -4.304 -2.920 -1.156; C -4.286 -3.244 -2.992; C -3.997 -1.110 -0.803; C -5.941 -3.434 -0.419; H -0.958 0.429 -0.335; H 0.804 0.438 -0.613; H 0.162 0.309 1.045; H 2.448 -2.196 -0.115; H 1.768 -2.301 1.529; H 1.595 -3.672 0.405; H -0.405 -3.481 -1.985; H -1.229 -1.941 -2.310; H 0.532 -2.073 -2.550; H -3.852 -2.676 2.345; H -2.655 -3.584 3.297; H -3.964 -4.454 2.451; H -0.439 -5.274 1.765; H -1.749 -6.190 0.970; H -0.524 -5.358 -0.015; H -3.314 -2.967 -3.431; H -5.071 -2.666 -3.506; H -4.458 -4.312 -3.198; H -3.923 -0.923 0.280; H -4.817 -0.491 -1.200; H -3.058 -0.767 -1.263; H -5.959 -3.255 0.668; H -6.126 -4.507 -0.589; H -6.775 -2.870 -0.869", "run_times": ["ωB97X-D3(BJ) relaxations of a neutral species, with its vibrations, and its single points in four functionals and with spin–orbit coupling, and its ions at that structure, its Hartree–Fock orbitals and its dipole in small fields, in PySCF (37 atoms): 3,639 s on 16 vCPUs (AMD EPYC).", "ωB97X-D3(BJ) single points of a neutral and its cation, with the neutral's Hartree–Fock orbitals and G0W0 levels, in PySCF (37 atoms): 945 s on 32 vCPUs (AMD EPYC)."]}